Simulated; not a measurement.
{"formula": "CdC2H3PO3·H2O", "space_group": "Pmn2_1", "property": "one free layer's structure and bands, and the energy to peel it off the crystal", "method": {"name": "r²SCAN+rVV10, with HSE06 for the gap that is marked so", "program": "dft", "known_error": "In our tests its exfoliation energies lay within the wide scatter of measurements for three crystals and 35% under the one measurement for a fourth, the gaps of 11 monolayers were on average a fifth narrower than tunnelling spectra give on a substrate (which itself narrows them), and the ionisation energies of three dichalcogenides were within 0.15 eV of the usual values on a substrate, so that with the narrow gaps their affinities came out 0.4 to 0.6 eV too large, while wide-gap BN's ionisation energy was 1.5 eV too small. Those tests were all without HSE06."}, "notes": ["The layers touch through hydrogen atoms and may be held by hydrogen bonds, which hold none of the crystals in our tests.", "The layer's values leave out spin–orbit coupling.", "The shortest contact between the crystal's layers is H–H.", "The layer was relaxed with about 14 Å of vacuum between its images, keeping its symmetry, and wasn't tested for distortions or unstable vibrations. Its cell is converged to about 0.3% by its stress, with any steps made between relaxations in fixed cells.", "The space group and the ground state are the bulk crystal's, as are the sizes of the errors in the later notes, though their warnings about the method hold for the layer too.", "The remaining notes are on the crystal's structure and ground state.", "The gap in r²SCAN+rVV10 is typically 20 to 30% too narrow, by our tests."], "caution": "Some of these results are doubtful; see the notes after them.", "values": {"exfoliation_energy_meV_per_Å2": 16.3, "exfoliation_energy_meV_per_atom": 18, "exfoliation_energy_without_relaxing_the_layer_meV_per_Å2": 19.9, "layer_band_gap_eV": 4.64, "layer_gap_is_direct": true, "layer_valence_top_at": "Γ", "layer_conduction_bottom_at": "Γ", "layer_band_gap_hse06_eV": 5.8, "layer_ionisation_energy_eV": 6.2, "layer_electron_affinity_eV": 1.57, "layer_magnetic_order": "none", "layer_thickness_between_outermost_nuclei_Å": 11.04, "layer_strain_when_freed_percent": {"least": -1.1, "greatest": 2.0}, "layer_spacing_in_the_crystal_Å": 8.84, "shortest_contact_between_layers_Å": 2.35}, "structure": {"free_layer": {"layer_group_in_its_standard_setting": "pm2_1n", "cell": {"a": 4.993, "b": 5.916, "gamma": 90.0}, "columns": ["element", "x", "y", "height_Å"], "atoms": [["Cd", 0.048, 0.0, -0.31], ["Cd", 0.548, 0.5, 0.31], ["H", 0.0483, 0.5, -5.52], ["H", 0.7886, 0.5, -4.198], ["H", 0.397, 0.5, -3.788], ["H", 0.5891, 0.1309, -1.811], ["H", 0.5891, 0.8691, -1.811], ["H", 0.0891, 0.3691, 1.811], ["H", 0.0891, 0.6309, 1.811], ["H", 0.897, 0.0, 3.788], ["H", 0.2886, 0.0, 4.198], ["H", 0.5483, 0.0, 5.52], ["C", 0.9986, 0.5, -4.465], ["C", 0.1861, 0.5, -3.525], ["C", 0.6861, 0.0, 3.525], ["C", 0.4986, 0.0, 4.465], ["P", 0.1201, 0.5, -1.774], ["P", 0.6201, 0.0, 1.774], ["O", 0.7069, 0.0, -1.874], ["O", 0.8226, 0.5, -1.511], ["O", 0.2683, 0.2915, -1.183], ["O", 0.2683, 0.7085, -1.183], ["O", 0.7683, 0.2084, 1.183], ["O", 0.7683, 0.7915, 1.183], ["O", 0.3226, 0.0, 1.511], ["O", 0.2069, 0.5, 1.874]], "relaxed_in": "r²SCAN+rVV10"}, "bulk_crystal": {"cell": {"a": 5.8, "b": 8.842, "c": 5.05}, "sites": [["Cd", "2a", 0, 0.039, 0], ["H", "2a", 0, 0.407, 0.2966], ["H", "2a", 0, 0.5965, 0.1406], ["H", "2a", 0, 0.5283, 0.7352], ["H", "4b", 0.1333, 0.2013, 0.5482], ["C", "2a", 0, 0.5289, 0.3195], ["C", "2a", 0, 0.5958, 0.5556], ["P", "2a", 0, 0.7972, 0.5768], ["O", "2a", 0, 0.2094, 0.6662], ["O", "2a", 0, 0.8567, 0.2966], ["O", "4b", 0.2129, 0.8517, 0.7371]], "relaxed_in": "r²SCAN+rVV10", "starting_structure": "a measured one from the Crystallography Open Database"}}, "ground_state": {"method": "r²SCAN+rVV10", "program": "dft", "energy_above_hull_meV_per_atom": 140, "magnetic_order": "none"}, "notes_on_the_results": {"notes": ["The layer changes its shape when it's freed, with atoms moving by up to 0.9 Å.", "Where the edges lie is less sure than the gap, since other valleys may come close.", "In HSE06, by the DFT code, at the same positions and without spin–orbit coupling, the layer's gap is 5.80 eV, direct or nearly so. The crystal's gap in HSE06 is 5.47 eV.", "The remaining notes are on the crystal's structure and ground state.", "The crystal's relaxation moved far from the starting structure."]}, "run_times": {"this_property": ["r²SCAN+rVV10 single point, 3 runs (26 atoms): from 17 s (60 k-points) to 28 s (20 k-points, cell with vacuum) on 4 vCPUs (AMD EPYC), summing to 72 s.", "r²SCAN+rVV10 single point, 2 runs (26 atoms, 60 k-points): 9 s each on 16 vCPUs (AMD EPYC).", "r²SCAN+rVV10 relaxation in a fixed cell, 4 runs (26 atoms, 20 k-points, cell with vacuum): from 23 s (10 steps) to 25 s (9 steps) on 16 vCPUs (AMD EPYC), summing to 95 s.", "r²SCAN+rVV10 single point with band energies, 2 runs (26 atoms, 20 k-points, cell with vacuum): 15 s (bands at 16 k-points) and 30 s (bands at 58 k-points) on 16 vCPUs (AMD EPYC).", "HSE06 single point with band energies (26 atoms, 12 k-points, bands at 3 k-points, cell with vacuum): 24 s on 32 vCPUs (AMD EPYC).", "HSE06 single point with band energies (26 atoms, 24 k-points, bands at 1 k-point): 32 s on 16 vCPUs (AMD EPYC).", "Together these used 68 vCPU-minutes."]}}